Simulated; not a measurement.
{"formula": "NbNiB2", "space_group": "Pnma", "property": "Seebeck coefficient against doping and temperature", "of": {"carriers": "electrons"}, "method": {"name": "Boltzmann equation at a constant relaxation time, on HSE06's bands with spin–orbit coupling, as our own script fitted them to its levels and r²SCAN's", "program": "The DFT code and BoltzTraP2 26.3.1", "known_error": "In our tests on five undoped semimetals at 300 K, it had the wrong sign in two, and missed the measured coefficients by 8 to 79 μV/K, while it gave another, Fe₂VAl, a false gap of about 1 eV. In later tests with the DFT code on ScAs and WSi₂, whose bands overlap by over 1 eV, it had the right signs, and missed their small coefficients by up to 7 μV/K. Our only test on a doped crystal whose bands overlap by over 0.1 eV in r²SCAN was Cu₃SbSe₄, which is really a semiconductor, and there it missed measured coefficients by up to 370 μV/K."}, "notes": ["Each mass is that of one parabolic band with as many electrons and the same conductivity or Seebeck coefficient. Those are of the electrons alone, and count the undoped crystal's own among them.", "The values without an axis are for grains of all orientations side by side.", "While one sign of carrier conducts, the coefficient depends on how the relaxation time changes with energy, and not on its length. The second set of values has scattering in proportion to the density of states, which in doped crystals missed measurements by more, nearly always falling short, and sometimes had the wrong sign. Among undoped semimetals it had the measured sign in CoSi, NbP, NbAs, TaAs and ScAs, but on r²SCAN's bands not in Fe₂VAl.", "Doping only moves the Fermi level in the static crystal's bands, which is crude at 10²¹ per cm³. Phonon drag and polarons are left out, and whether the crystal can be so doped or so heated isn't calculated."], "caution": "Some of these results are doubtful; see the notes after them.", "structure": {"cell": {"a": 5.997, "b": 3.125, "c": 8.159}, "sites": [["Nb", "4c", 0.1321, 0.25, 0.1326], ["Ni", "4c", 0.4997, 0.25, 0.885], ["B", "4c", 0.1724, 0.25, 0.8314], ["B", "4c", 0.2391, 0.25, 0.4233]], "relaxed_in": "r²SCAN", "starting_structure": "a calculated one from the Materials Project"}, "values": {"seebeck_coefficient_microvolt_per_K": null}, "ground_state": {"method": "r²SCAN", "program": "dft", "energy_above_hull_meV_per_atom": 0, "magnetic_order": "none"}, "notes_on_the_results": {"notes": ["The interpolation misses further points by about 16 meV, which is more than our check allows. So the figures are only a guide, and aren't counted as this crystal's values.", "The bands are r²SCAN's, corrected by a fit to HSE06's own levels at 54 k-points. Near the edges the fit misses a point that is left out of it by about 15 meV, on average.", "The bands have an overlap of 1.35 eV, against an overlap of 1.02 eV in r²SCAN with spin–orbit coupling. A narrow gap or an overlap can change much with the method, and these results with it. HSE06 was made self-consistent on a thin k-mesh, which can widen a narrow gap by about 0.05 eV.", "Within 0.3 eV of their bottom, the conduction bands have minima at a point near k = (0.5, 0.49, 0.02) (one valley). Here k is in the reciprocal axes of the conventional cell. Valleys with a barrier of under 15 meV between them count as one.", "BoltzTraP2 interpolated the bands from 814 k-points that symmetry leaves distinct, and misses further points in and around the overlap by about 16 meV.", "If the real crystal has a gap, even HSE06 may leave it too narrow or closed, since the structure was relaxed without one, which can move the bonds that set it.", "The undoped crystal's own electrons and holes change the coefficient by 10 μV/K or more up to 10²¹ per cm³ at 300 K, up to 10²¹ at 600 K and up to 10²¹ at 900 K, and the second set's often at heavier doping and lower temperature too. Those values, of which some even have their sign reversed, hang on the overlap, and on giving electrons and holes the same relaxation time.", "The undoped values hang on the overlap, and the coefficient above all on the assumption that electrons and holes have the same relaxation time. At 300, 600 and 900 K the two sets disagree even in its sign, so the bands alone don't settle it.", "The highest power factor is sought among the dopings of 10¹⁷ to 10²¹ per cm³ that give the coefficient the carriers' own sign, and leave the Fermi level within 0.5 eV of the overlap. At 300, 600 and 900 K it is still rising at one of those limits. At 300, 600 and 900 K its coefficient is under 100 μV/K in size, so the carriers' own conduction of heat would leave a poor thermoelectric."]}, "run_times": {"this_property": ["r²SCAN+SOC single point with band energies, 14 runs (16 atoms, 360 k-points): from 22 s (bands at 12 k-points) to 40 s (bands at 86 k-points) on 16 vCPUs (AMD EPYC), summing to 7.7 min.", "Gaussian-process model of a hybrid's correction to the bands, 4 runs: 2 s each on 4 vCPUs (Intel Xeon), summing to 8 s.", "HSE06+SOC single point with band energies, 3 runs (16 atoms, 30 k-points, light settings): from 5.2 min (bands at 12 k-points) to 9.6 min (bands at 18 k-points) on 16 vCPUs (AMD EPYC), summing to 23 min.", "BoltzTraP2, band interpolation and Boltzmann transport (16 atoms, 16 bands, 814 irreducible k-points): 31 s on 4 vCPUs (Intel Xeon).", "BoltzTraP2, band interpolation and search for valleys (16 atoms, 16 bands, 814 irreducible k-points): 24 s on 4 vCPUs (Intel Xeon).", "Together these used 8.4 vCPU-hours."]}}